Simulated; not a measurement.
{"formula": "V2O5", "space_group": "C2/c", "property": "band gap", "method": {"name": "HSE06, without phonons or spin–orbit coupling, but for the values that name the coupling", "program": "dft", "known_error": "In our tests on 25 oxides of early transition metals to which it gave 2 to 4 eV, HSE06 missed the measured gap, mostly an edge of absorption, by 0.4 eV on average, and was usually too wide."}, "notes": ["HSE06's band edges were sought on its k-mesh, at points where the ground state's bands lie at or near their edges, and where its own levels pointed to a narrower gap. So a place that symmetry doesn't fix is usually taken from those bands, and is only rough.", "Coordinates of k are in the reciprocal axes of the conventional cell.", "The remaining notes are on the crystal's structure and ground state.", "A real form can lie above another if it is made at high pressure or temperature. DFT can also misrank two forms, as r²SCAN puts rutile above anatase, and hcp Co above bcc."], "structure": {"cell": {"a": 11.847, "b": 4.646, "c": 5.343, "beta": 103.85}, "sites": [["V", "8f", 0.1413, 0.2388, 0.24], ["O", "4e", 0, 0.1147, 0.25], ["O", "8f", 0.1094, 0.4375, 0.982], ["O", "8f", 0.2039, 0.0681, 0.6326]], "relaxed_in": "r²SCAN", "starting_structure": "a calculated one from the Materials Project"}, "values": {"band_gap_eV": 2.64, "gap_type": "indirect", "valence_top_at": "near k = (0.33, 0.02, −0.11)", "conduction_bottom_at": "near k = (0.9, 0, −0.2)", "least_direct_gap_eV": 2.82, "least_direct_gap_at": "near k = (0.79, 0, −0.18)", "band_gap_with_spin_orbit_eV": 2.64}, "measured": ["Measured on V2O5 (Pmmn): band gap 2.4 eV.", "Measured on V2O5 (Pmmn): band gap 2.3 eV.", "Measured on V2O5 (Pmmn): smallest direct gap 2.3 eV (powder, diffuse reflectance)."], "ground_state": {"method": "r²SCAN", "program": "dft", "energy_above_hull_meV_per_atom": 47, "band_gap_eV": 1.64, "magnetic_order": "none"}, "notes_on_the_results": {"notes": ["Spin–orbit coupling doesn't change the gap in r²SCAN on this structure, and so is taken not to change HSE06's.", "The remaining notes are on the crystal's structure and ground state.", "The crystal lies 47 meV per atom above another structure of this formula, one from our own calculations in space group P4/nmm."]}, "run_times": {"this_property": ["HSE06 single point with band energies (14 atoms, 64 k-points, bands at 5 k-points): 62 s on 16 vCPUs (Intel Xeon).", "r²SCAN+SOC single point with band energies (14 atoms, 64 k-points, with a search for the band edges): 3.6 min on 16 vCPUs (Intel Xeon).", "Together these used 75 vCPU-minutes.", "Of these, the runs added for a study of the band edges with spin–orbit coupling used 58 vCPU-minutes."]}}